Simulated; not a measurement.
{"property": "core-level binding energies and their shifts (XPS)", "molecule": "BEt3", "molecule_name": "triethylborane", "structure_from": "One conformer of a single free molecule, which r²SCAN+rVV10 in our DFT code relaxed from the learned potential OrbMol's. Some such vapours are largely dimers, and some of these compounds may never have been made.", "series": ["Core levels of compounds of B, as free molecules, changing the ligands", "Core levels of the compounds MEt3, as free molecules, changing the central atom M"], "definition": "A binding energy is the energy that takes one electron out of that atom's core shell, with the other electrons relaxed and the nuclei held, as in the main line of an X-ray photoelectron spectrum (XPS). It counts from the vacuum level. A shift is this line less the other, so that a positive one is a higher binding energy. Its initial-state part is the change in the depth of the shell's Kohn–Sham level without a hole, and its final-state part is the rest, which is negative where the hole is better screened. Satellites, multiplets and vibrations are left out.", "method": "Plane-wave PAW DFT in VASP 6.6.1, in r²SCAN, HSE06, RPBE and PBEsol, all on that one structure, with a cutoff of 450 eV, real-space projectors, Gaussian smearing of 0.05 eV and a cube 17 Å wide, with the Coulomb kernel cut off. The PAW files are B, C and H. Each energy is the difference of two self-consistent total energies, with and without the hole (ΔSCF). The hole is spherical and has no spin, and the rest of the core is frozen. The runs have no spin. The electron leaves the molecule. With a hole the bands' fillings are held, with few or no empty bands, so VASP's warnings of too few bands and of their order are expected. The energy is minimised until a step gains under 3 meV, or for at most 40 steps (twice, if those still gain over 30), in PBEsol from the ground state's orbitals, and then in each other functional from the last one's. That aims at the state which grows out of the ground state, though where the hole pulls an empty level down, electrons can drift into it. Charges are Bader's, from critic2, and count the hole's own. They're only a rough guide to a shift, since a hole makes its atom's basin swell, and the border between two atoms of one element moves easily.", "scale": "The calculation gives only differences, so each functional is made to match one measured line of each element, which no shift depends on: B 1s at 199.98 eV in BCl3 gas (as given by Beach, 1985); C 1s at 290.84 eV in CH4 gas (as given by Wang and Chong, 2025).", "known_errors": "Our lab check was on free molecules. r²SCAN missed 90 measured shifts between two gases or two atoms of one by 0.14 eV on average, or 7% of their mean size (HSE06 by 0.16 eV, RPBE by 0.21 eV and PBEsol by 0.17 eV), and by 0.8 at most, and had the right sign in 86 of the 86 of 0.2 eV or more. That met our own marks. On the molecules by which we chose the PAW files, r²SCAN's shifts differed on average from those of all-electron PySCF, whose whole core relaxes, by 0.10 eV for B (3%; 5 molecules; 0.12 eV in the final-state part alone) and 0.05 eV for C (1%; 10 molecules; 0.03 eV in the final-state part alone). A line also depends on its structure: bonds 0.02 Å shorter moved one molecule's Hf 4f by 0.22 eV.", "lines": [{"line": "B 1s", "atom": "B1", "which_is": "B bonded to 3 C", "atoms_like_it_with_itself": 1, "bond_lengths_ang": {"C": [1.57, 1.57, 1.57]}, "binding_energy_eV": {"r²SCAN": 195.32, "HSE06": 195.27, "RPBE": 195.56, "PBEsol": 195.54}, "shifts": [{"from": "free BCl3's B bonded to 3 Cl", "eV": {"r²SCAN": -4.66, "HSE06": -4.71, "RPBE": -4.42, "PBEsol": -4.44}, "initial-state_part_in_r²SCAN_eV": -4.98, "final-state_part_in_r²SCAN_eV": 0.32}], "in_r²SCAN": {"bader_charge_without_and_with_the_hole_e": [1.98, 0.13]}}, {"line": "C 1s", "atom": "C2", "which_is": "C bonded to 3 H and C", "atoms_like_it_with_itself": 3, "bond_lengths_ang": {"H": [1.09, 1.09, 1.09], "C": [1.53]}, "binding_energy_eV": {"r²SCAN": 290.32, "HSE06": 290.34, "RPBE": 290.28, "PBEsol": 290.35}, "shifts": [{"from": "free CH4's C bonded to 4 H", "eV": {"r²SCAN": -0.52, "HSE06": -0.5, "RPBE": -0.56, "PBEsol": -0.49}, "initial-state_part_in_r²SCAN_eV": 0.12, "final-state_part_in_r²SCAN_eV": -0.64}], "in_r²SCAN": {"bader_charge_without_and_with_the_hole_e": [0.02, -1.07]}}, {"line": "C 1s", "atom": "C3", "which_is": "C bonded to 2 H, C and B", "atoms_like_it_with_itself": 3, "bond_lengths_ang": {"H": [1.1, 1.1], "C": [1.53], "B": [1.57]}, "binding_energy_eV": {"r²SCAN": 289.77, "HSE06": 289.8, "RPBE": 289.74, "PBEsol": 289.86}, "shifts": [{"from": "free CH4's C bonded to 4 H", "eV": {"r²SCAN": -1.07, "HSE06": -1.04, "RPBE": -1.1, "PBEsol": -0.98}, "initial-state_part_in_r²SCAN_eV": -0.18, "final-state_part_in_r²SCAN_eV": -0.89}], "in_r²SCAN": {"bader_charge_without_and_with_the_hole_e": [-0.62, -1.33]}}], "agreement_of_the_functionals": {"shifts_whose_sign_they_agree_on": 3, "shifts_whose_sign_they_disagree_on": 0, "their_mean_span": "0.16 eV, or 8% of the shifts' mean size"}, "structure": {"about": "In Å. The atoms with lines are numbered.", "atoms": ["B1 0.00 0.00 0.00", "C2 -1.86 -1.88 0.36", "C3 -0.39 -1.48 0.34", "C -0.72 2.49 -0.64", "C -1.12 1.05 -0.31", "H -1.59 3.12 -0.84", "H -0.17 2.94 0.18", "H -0.08 2.53 -1.52", "H -1.82 1.04 0.54", "H -1.74 0.64 -1.13", "H -2.00 -2.93 0.61", "H -2.33 -1.71 -0.61", "H -2.42 -1.29 1.09", "H 0.17 -2.13 -0.36", "H 0.08 -1.73 1.31", "C 2.58 -0.61 0.28", "C 1.51 0.43 -0.02", "H 2.54 -1.44 -0.44", "H 3.59 -0.19 0.23", "H 2.45 -1.04 1.27", "H 1.70 0.90 -1.00", "H 1.61 1.29 0.66"]}, "run_times": ["the ground state of a molecule in VASP, in PBEsol and then RPBE and then r²SCAN and then HSE06 (22 atoms): 200 s on 16 vCPUs (AMD EPYC).", "a core hole of a molecule in VASP, in PBEsol and then RPBE and then r²SCAN and then HSE06, 3 runs (22 atoms): 173 to 292 s each on 16 vCPUs (AMD EPYC)."]}